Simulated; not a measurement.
{"formula": "SbAsS3", "space_group": "Pnma", "property": "spin–orbit splittings at the band edges", "method": {"name": "r²SCAN with spin–orbit coupling", "program": "dft", "known_error": "In our tests on 11 semiconductors with no atom heavier than tellurium, r²SCAN's split-off energies were typically 5% under the measured ones (in Carrier and Wei, arXiv:cond-mat/0403409), while its gaps are usually too narrow, and its spin splittings have had only one test against measurement (Sakano et al., arXiv:1205.3005)."}, "notes": ["The bands, and so the gap, were made self-consistent with spin–orbit coupling, with no atom moved.", "The crystal has an inversion, which with time reversal keeps every level twofold, so no band's spins are split.", "Coordinates of k are in the reciprocal axes of the conventional cell.", "The remaining notes are on the crystal's structure and ground state.", "The gap in r²SCAN+rVV10 is typically 20 to 30% too narrow, by our tests."], "structure": {"cell": {"a": 11.289, "b": 3.71, "c": 11.301}, "sites": [["Sb", "4c", 0.175, 0.25, 0.025], ["As", "4c", 0.0451, 0.25, 0.6256], ["S", "4c", 0.1185, 0.25, 0.4399], ["S", "4c", 0.3207, 0.25, 0.196], ["S", "4c", 0.4353, 0.25, 0.6268]], "relaxed_in": "r²SCAN+rVV10", "starting_structure": "a calculated one from the Alexandria database"}, "values": {"r²SCAN_gap_without_the_coupling_eV": 1.52, "r²SCAN_gap_with_the_coupling_eV": 1.48, "valence_top_at": "near k = (0, 0.11, 0.5)", "conduction_bottom_at": "Γ", "valence_spin_splitting_meV": 0, "valence_spin_splitting_coefficient_α_eV_Å": 0, "conduction_spin_splitting_meV": 0, "conduction_spin_splitting_coefficient_α_eV_Å": 0}, "measured": ["Measured on As20Sb20S60 (amorphous): optical gap 1.93 eV (film, 298 K, indirect allowed Tauc fit, as-prepared, optical transmission).", "Measured on As20Sb20S60 (amorphous): optical gap 1.87 eV (film, 298 K, indirect allowed Tauc fit, after 532 nm laser illumination, optical transmission)."], "ground_state": {"method": "r²SCAN+rVV10", "program": "dft", "energy_above_hull_meV_per_atom": 36, "magnetic_order": "none"}, "notes_on_the_results": {"notes": ["Without the coupling, neither edge is a threefold level that lies clear of the other bands, so no split-off energy is given."]}, "run_times": {"this_property": ["r²SCAN single point, 2 runs (20 atoms): 13 s (24 k-points) and 22 s (90 k-points) on 4 vCPUs (AMD EPYC).", "r²SCAN single point with band energies, 2 runs (20 atoms, 24 k-points): 7 s (bands at 20 k-points) and 13 s (bands at 59 k-points) on 16 vCPUs (AMD EPYC).", "r²SCAN single point with band energies (20 atoms, 24 k-points, bands at 10 k-points): 14 s on 4 vCPUs (AMD EPYC).", "r²SCAN+SOC single point with band energies (20 atoms, 24 k-points, with a search for the band edges over many further k-points): 36 s on 16 vCPUs (AMD EPYC).", "Together these used 18 vCPU-minutes."]}}